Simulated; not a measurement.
{"material": "amorphous As₂₅Ge₂₄Te₅₁", "nominal_atomic_percent": {"As": 25.0, "Ge": 24.0, "Te": 51.0}, "how_its_cells_were_made": "A learned potential (a NEP) cooled 6 melts of about 100 atoms (starting temperature 1200 K) at 0.7 K/ps, under 0.3 GPa, and another, PET-MAD, annealed them. VASP, in r²SCAN+rVV10 without spin, then relaxed each glass's atoms and volume at 0 K. The melts were cooled under a load, which was chosen to bring six trial glasses near their measured densities. So fast a quench leaves more disorder than a real glass has, and the composition may really crystallise or unmix.", "cell": "Number 1 of 6. One cell's values scatter about the glass's.", "atoms_in_the_cell": {"As": 24, "Ge": 23, "Te": 49}, "structure": {"method": "A learned potential's quench, last relaxed in r²SCAN+rVV10 by our DFT code.", "cubic_cell_side_angstrom": 14.539, "positions_angstrom": {"As": [[6.75, 7.53, 2.31], [7.14, 9.8, 11.29], [13.26, 7.21, 8.04], [10.19, 5.65, 10.86], [9.85, 11.78, 9.0], [6.59, 7.54, 10.44], [5.63, 4.87, 13.51], [10.68, 1.81, 0.45], [3.66, 8.56, 13.11], [13.26, 12.06, 12.63], [1.97, 6.75, 13.25], [0.17, 13.32, 7.97], [6.37, 12.12, 7.88], [3.43, 14.19, 7.15], [8.48, 11.33, 6.93], [10.2, 13.23, 3.46], [2.52, 2.41, 12.62], [7.23, 0.41, 5.25], [1.97, 0.82, 14.48], [4.04, 0.92, 11.29], [12.4, 12.5, 0.43], [12.16, 8.4, 4.79], [4.82, 12.01, 3.99], [2.07, 12.09, 6.85]], "Ge": [[10.76, 14.04, 13.98], [4.87, 2.87, 10.0], [12.3, 7.92, 2.29], [5.59, 5.44, 6.74], [9.46, 9.76, 10.44], [4.29, 14.45, 0.08], [4.49, 6.75, 2.74], [10.32, 3.67, 9.32], [8.86, 2.65, 3.73], [9.15, 13.45, 5.73], [6.68, 9.13, 4.24], [2.23, 0.35, 5.11], [1.31, 7.72, 0.96], [1.69, 5.25, 8.52], [5.44, 13.35, 5.97], [13.86, 5.15, 9.32], [7.18, 1.59, 7.38], [12.7, 2.3, 11.89], [12.64, 12.72, 6.71], [7.88, 6.07, 3.94], [5.63, 7.21, 12.7], [10.59, 10.86, 14.48], [2.95, 9.06, 10.8]], "Te": [[1.78, 12.49, 4.18], [10.97, 0.13, 7.16], [12.7, 5.41, 11.69], [8.21, 7.81, 5.88], [0.58, 5.9, 2.69], [7.55, 8.75, 13.66], [6.24, 4.12, 4.46], [3.2, 8.99, 2.21], [2.69, 11.59, 10.21], [1.26, 7.69, 7.27], [9.25, 2.17, 11.2], [1.18, 13.49, 12.8], [0.0, 1.43, 5.82], [3.46, 4.96, 10.55], [3.37, 2.05, 3.51], [11.83, 13.98, 11.5], [4.54, 9.86, 5.56], [0.61, 7.98, 11.17], [12.45, 12.14, 4.15], [12.3, 6.02, 5.94], [3.74, 5.07, 0.86], [7.13, 14.29, 9.25], [10.11, 7.56, 9.08], [7.46, 2.52, 1.34], [8.92, 3.55, 7.11], [3.44, 6.4, 5.2], [0.64, 1.8, 10.89], [14.5, 9.49, 5.3], [14.45, 11.17, 9.58], [4.78, 2.74, 7.38], [7.13, 3.97, 10.78], [8.62, 12.49, 13.95], [13.28, 2.07, 14.49], [12.86, 5.55, 1.19], [11.85, 10.5, 7.89], [1.99, 11.58, 0.19], [7.96, 5.05, 0.21], [12.66, 3.02, 8.4], [1.49, 3.86, 6.16], [10.09, 5.0, 3.12], [4.63, 8.27, 8.93], [11.4, 9.61, 12.27], [5.97, 1.14, 13.06], [10.01, 9.18, 1.84], [11.23, 1.21, 2.98], [5.22, 0.26, 2.48], [13.92, 9.5, 0.99], [4.63, 11.93, 14.09], [7.48, 11.42, 3.32]]}}, "density": {"method": "The volume that VASP's r²SCAN+rVV10 gave after the learned potential's quench.", "known_error": "It was about 4% under the measured density in 32 chalcogenide glasses and films.", "g_per_cm3": 5.25}, "thermal_conductivity": {"method": "Calculated by the harmonic theory of Allen and Feldman, in r²SCAN+rVV10 without spin, by our plane-wave PAW DFT code. That relaxed the cell's atoms again at its volume, to 0.003 eV/Å, and found its force constants by perturbation theory, at 300 eV and Γ. They were interpolated to 4×4×4 wavevectors. The long-ranged forces of the Born charges are left out in this cell, where the filled and empty levels at that k-point, which may be a defect's, lie within 0.5 eV, and the levels there are smeared by 0.05 eV. A mode's diffusivity sums its couplings to the others by the heat flux, and we gave that sum's delta function a Gaussian's standard deviation of 0.34 meV, which is four spacings of the lower half of the modes. The modes have Bose–Einstein statistics, and the structure is frozen at every temperature. Anharmonicity, the long free paths of sound waves, any electrons' heat and a film's interfaces are left out.", "known_error": "It usually reads low, and it failed its check on changes. For about 35 chalcogenide glasses and films at room temperature, it gave a median of about 0.75 of the measured value, and 0.6 to 1.15 for eight in ten. Most bulk selenides read about 0.7, as did Ge₂Sb₂Te₅, the best-measured film, while one laboratory's films and two Te-rich glasses mostly read high. It followed the changes among bulk Ge–Ga–Se glasses, but among like tellurides it did worse than assuming none. Other temperatures are unchecked, and many such glasses soften or crystallise below 600 K.", "at_300_k_w_per_m_k": 0.137, "along_x_y_and_z_at_300_k_w_per_m_k": [0.149, 0.136, 0.125], "by_temperature_w_per_m_k": {"100 K": 0.127, "150 K": 0.133, "200 K": 0.135, "250 K": 0.136, "300 K": 0.137, "400 K": 0.137, "500 K": 0.138, "600 K": 0.138}}, "run_times": ["r²SCAN+rVV10 relaxation, perturbation theory and Allen–Feldman sums in our DFT code (96 atoms): 813 s on 16 vCPUs (AMD EPYC)."]}